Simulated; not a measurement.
{"material": "amorphous HfO₂", "defect": "O vacancy", "method": "These results are calculated by density functional theory, in the hybrid HSE06 unless a key names another functional. The film is modelled by 6 periodic cells, with no surface, which were chosen from 12 for a low energy and a wide gap. First the learned potential PET-MAD-S 1.6 quenched them from the melt at about 70 K/ps, with springs to keep hot anions from pairing. r²SCAN then aged each by keeping whichever of over 100 local disturbances lowered it, and r²SCAN+rVV10 relaxed it to zero stress. Plain r²SCAN then relaxed its atoms once more. Each site is a random O atom of a cell. The film only relaxes about the defect, and isn't melted or annealed with it. The search can move the defect by a bond or more, and to another place at each charge. Our plane-wave PAW DFT code relaxed each charge at fixed volume and spin, first in r²SCAN (500 eV) from distorted starts and from the neighbouring charges' structures, and then in HSE06 (450 eV) from the best of those, at Γ. Spin–orbit coupling and zero-point motion are left out. Charged cells have Kumagai and Oba's correction, and vertical levels that of Gake et al., both in our own code, with the film's dielectric constants from perturbation theory in r²SCAN, at Γ in one to three of its cells.", "known_error": "In our tests, mostly on vacancies, H and main-group guests in oxides and nitrides, a site's thermodynamic level in HSE06 moved by 0.05 eV in VASP at the same structures (root mean square), by 0.2 in a cell four times as large, and by 0.2 with 60% more starts, which moved a mean of six sites by 0.1. Most hardly moved, and a few by 1 eV or more. Those starts moved HSE06's vertical levels by 0.4 eV, and formation energies in both HSE06 and r²SCAN by 0.2, apart from two sites in Si₃N₄. Where we compared them, HSE06's gaps of such cells lay from about 1.5 eV under measured ones (SiO₂ and AlN) to about 1 over (Nb₂O₅), so whether a level near an edge is in a real film's gap isn't settled.", "check_against_measurements": "In HSE06, eleven vertical levels in amorphous oxides were 0.9 eV from measured absorption, photoemission and detrapping energies (root mean square), which misses our bar of 0.6, though an absorption also has the attraction that these leave out. The error in a change was 1.2 eV, against 2.1 for predicting none. HSE06's thermodynamic levels in two silicate glasses failed against redox potentials in melts: under 80% of pairs were in order, and changes were worse than predicting none. A melt compensates each charge and these cells don't, and the errors follow the defect's charge, by about 1 eV for each unit.", "definitions": "A level is the Fermi level at which two relaxed charges are equal in energy, whatever barrier lies between them. A vertical level keeps the atoms of its first charge, and has no attraction between electron and hole. Each method's edges are its own highest filled and lowest empty levels of the same cell with nothing added. They can be tail states, and they and the film's own traps can lie on the miscoordinated atoms that a fast quench leaves. U is the level at which a charge gains an electron less that at which it loses one. It is given only at sites where every carrier is on or beside the defect, so its mean needn't be the difference of the mean levels. A carrier counts as spread if under about half of it lies in a sphere of 15 atoms' volume. So small a cell can't hold a shallow, hydrogen-like state. A state with no unpaired electron is spin-restricted. Each method has its own state of each charge, which is the lowest that it found, except that one with a spread carrier has to be 0.7 eV lower to count, and one with a carrier trapped elsewhere 0.5 eV. Charges that weren't tried can be lower, as the film itself can trap further carriers. A bond is any contact within 0.45 Å of the covalent radii's sum that no third atom bridges at over 80°. Formation energies have the Fermi level at the method's own valence edge, and exchange atoms with O₂ molecules. They leave out what the glass itself gained, where undoing the defect shows a gain. That as first relaxed is of the vacancy where it was made, with no search. An atom's spin or share is that in its Voronoi cell.", "charges_tried": ["+2", "+1", "0", "−1", "−2"], "site": "9 of 12", "place_angstrom": [7.54, 1.86, 9.11], "bonds_of_the_O_that_was_there_in_r2scan": "Hf at 2.01, Hf at 2.07, Hf at 2.10 Å", "the_host_cells_atoms_by_number_of_bonds_in_r2scan": {"Hf": {"5": 1, "6": 13, "7": 21, "8": 1}, "O": {"2": 1, "3": 49, "4": 21, "5": 1}}, "structure_before_relaxing_made_from_the_r2scan_host": {"lattice_angstrom": [[10.938, -0.028, -0.03], [-0.025, 11.198, -0.152], [-0.032, -0.155, 10.97]], "positions_angstrom": {"Hf1": [6.68, 6.66, 3.52], "Hf2": [5.98, 1.16, 1.39], "Hf3": [10.53, 9.28, 6.73], "Hf4": [8.79, 0.35, 9.76], "Hf5": [5.12, 8.15, 1.07], "Hf6": [5.06, 5.29, 9.14], "Hf7": [2.03, 9.23, 1.51], "Hf8": [10.78, 1.2, 7.3], "Hf9": [0.88, 11.02, 4.26], "Hf10": [2.1, 4.07, 8.31], "Hf11": [7.64, 8.37, 9.2], "Hf12": [6.44, 10.15, 6.79], "Hf13": [2.28, 2.23, 1.56], "Hf14": [10.41, 8.07, 0.11], "Hf15": [1.04, 5.84, 5.53], "Hf16": [5.57, 2.1, 8.78], "Hf17": [10.15, 6.3, 8.27], "Hf18": [4.31, 5.18, 5.21], "Hf19": [4.87, 4.41, 1.29], "Hf20": [6.79, 6.37, 6.71], "Hf21": [10.22, 4.42, 2.96], "Hf22": [9.7, 7.99, 3.35], "Hf23": [2.2, 5.89, 10.92], "Hf24": [1.15, -0.02, 10.28], "Hf25": [4.48, 10.11, 9.85], "Hf26": [7.17, 3.62, 3.73], "Hf27": [3.73, 8.35, 4.34], "Hf28": [1.99, 2.65, 5.27], "Hf29": [8.8, 1.16, 4.87], "Hf30": [8.14, 5.59, 0.51], "Hf31": [3.17, 10.43, 6.83], "Hf32": [6.45, 10.24, 3.34], "Hf33": [9.12, 10.87, 1.59], "Hf34": [5.0, 1.33, 5.14], "Hf35": [8.44, 3.49, 8.12], "Hf36": [10.64, 3.07, 10.77], "O37": [4.13, 3.11, 4.81], "O38": [10.12, 0.3, 3.44], "O39": [2.72, 10.81, 8.86], "O40": [5.93, 8.7, 10.24], "O41": [3.45, 8.84, 10.97], "O42": [2.77, 8.72, 6.07], "O43": [6.44, 3.84, 8.11], "O44": [6.55, 6.6, 8.76], "O45": [6.88, 2.2, 5.1], "O46": [9.47, 10.98, 6.2], "O47": [2.85, 4.48, 1.15], "O48": [9.28, 4.02, 1.08], "O49": [10.67, 6.25, 3.95], "O50": [9.57, 6.83, 1.56], "O51": [7.49, 10.39, 8.51], "O52": [5.23, 0.78, 10.31], "O53": [7.72, 0.53, 11.42], "O54": [2.3, 9.81, 3.5], "O55": [0.19, 7.32, 6.65], "O56": [2.79, 6.46, 4.64], "O57": [10.61, 10.83, 8.56], "O58": [3.47, 7.97, 2.3], "O59": [5.57, 10.28, 1.34], "O60": [8.95, 9.64, -0.3], "O61": [5.37, 0.91, 7.2], "O62": [8.14, 7.46, 4.57], "O63": [7.1, 8.33, 7.02], "O64": [10.7, 9.17, 4.68], "O65": [1.09, 4.36, 10.06], "O66": [9.1, 3.02, 3.86], "O67": [0.47, 6.8, 9.77], "O68": [8.19, 9.33, 2.62], "O69": [4.89, 10.07, 5.2], "O70": [5.29, 7.09, 5.11], "O71": [1.27, 7.32, 1.15], "O72": [0.41, 4.92, 7.39], "O73": [1.51, 1.97, 10.61], "O74": [8.54, 5.43, 7.22], "O75": [4.37, 6.29, 0.14], "O76": [7.69, 0.67, 2.88], "O77": [10.01, 2.09, 9.04], "O78": [4.01, 3.38, 8.98], "O79": [9.32, 4.5, 9.63], "O80": [0.77, 4.07, 4.46], "O81": [5.13, 5.16, 3.13], "O82": [9.46, 8.28, 8.15], "O83": [4.26, 2.41, 1.27], "O84": [6.68, 6.8, 1.4], "O85": [0.9, 9.48, -0.3], "O86": [7.26, 10.9, 5.1], "O87": [6.61, 5.03, 5.09], "O88": [9.15, 2.34, 6.62], "O89": [2.61, 4.49, 6.27], "O90": [5.66, 8.41, 3.12], "O91": [1.95, 1.58, 3.46], "O92": [3.05, 0.81, 5.67], "O93": [2.23, 11.33, 0.97], "O94": [5.2, 0.71, 3.31], "O95": [0.23, 1.56, 5.35], "O96": [3.02, 5.78, 8.99], "O97": [1.09, 10.68, 6.47], "O98": [4.92, 5.58, 7.08], "O99": [10.31, 0.84, 0.31], "O100": [0.56, 3.38, 1.78], "O101": [10.72, 9.29, 1.93], "O102": [6.3, 4.62, -0.23], "O103": [8.11, 5.24, 2.87], "O104": [4.79, 9.66, 7.92], "O105": [6.48, 3.09, 1.97], "O106": [8.74, 6.89, 10.13], "O107": [1.59, 2.31, 7.4]}}, "gap_in_hse06_ev": 5.76, "gap_in_r2scan_ev": 4.62, "levels": [{"charges": "+2/+1", "above_valence_edge_in_hse06_ev": 3.97, "below_conduction_edge_in_hse06_ev": 1.78, "above_valence_edge_in_r2scan_ev": 3.13}, {"charges": "+1/0", "above_valence_edge_in_hse06_ev": 3.82, "below_conduction_edge_in_hse06_ev": 1.93, "above_valence_edge_in_r2scan_ev": 3.03}, {"charges": "0/−1", "above_valence_edge_in_hse06_ev": 5.06, "below_conduction_edge_in_hse06_ev": 0.69, "above_valence_edge_in_r2scan_ev": 4.2}, {"charges": "−1/−2", "above_valence_edge_in_hse06_ev": 4.84, "below_conduction_edge_in_hse06_ev": 0.92, "above_valence_edge_in_r2scan_ev": 4.03}, {"charges": "+2/0", "above_valence_edge_in_hse06_ev": 3.9, "below_conduction_edge_in_hse06_ev": 1.86, "above_valence_edge_in_r2scan_ev": 3.08}, {"charges": "0/−2", "above_valence_edge_in_hse06_ev": 4.95, "below_conduction_edge_in_hse06_ev": 0.81, "above_valence_edge_in_r2scan_ev": 4.11}], "vertical_levels": [{"from_charge": "+1", "to_charge": "+2", "above_valence_edge_in_hse06_ev": 2.22, "below_conduction_edge_in_hse06_ev": 3.54}, {"from_charge": "+1", "to_charge": "0", "above_valence_edge_in_hse06_ev": 4.85, "below_conduction_edge_in_hse06_ev": 0.91}, {"from_charge": "0", "to_charge": "+1", "above_valence_edge_in_hse06_ev": 2.59, "below_conduction_edge_in_hse06_ev": 3.17}, {"from_charge": "0", "to_charge": "−1", "above_valence_edge_in_hse06_ev": 5.88, "below_conduction_edge_in_hse06_ev": -0.12, "notes_on_hse06": ["Here it lies within the conduction band."]}, {"from_charge": "−1", "to_charge": "0", "above_valence_edge_in_hse06_ev": 4.1, "below_conduction_edge_in_hse06_ev": 1.66}, {"from_charge": "−1", "to_charge": "−2", "above_valence_edge_in_hse06_ev": 5.72, "below_conduction_edge_in_hse06_ev": 0.04}, {"from_charge": "−2", "to_charge": "−1", "above_valence_edge_in_hse06_ev": 3.97, "below_conduction_edge_in_hse06_ev": 1.79}], "u_by_charge_in_hse06_ev": {"+1": -0.15, "0": 1.24, "−1": -0.23}, "neutral_formation_energy_as_first_relaxed_in_hse06_ev": 6.16, "neutral_formation_energy_as_first_relaxed_in_r2scan_ev": 6.42, "states_in_hse06": [{"charge": "+2", "unpaired_electrons": 0, "lowest_of_the_charges_tried_at_fermi_levels": "below 3.90 eV", "formation_energy_in_hse06_ev": -1.88, "formation_energy_in_r2scan_ev": -0.02, "correction_included_in_hse06_ev": 0.23, "unpaired_electrons_tried_in_either_method": [0], "starts": {"HSE06": 1, "r²SCAN": 10}, "largest_force_ev_per_angstrom": 0.034, "relaxed_positions_of_atoms_that_moved_over_0.15_angstrom": {"Hf4": [8.91, 0.14, 9.82], "Hf6": [4.98, 5.43, 9.22], "Hf16": [5.23, 1.96, 8.8], "Hf35": [8.6, 3.55, 8.0], "O43": [6.89, 2.83, 8.55], "O53": [7.78, 0.7, 11.33], "O61": [5.19, 0.83, 7.18], "O77": [9.72, 1.99, 9.06], "O79": [9.45, 4.5, 9.54], "O98": [5.15, 5.24, 7.11]}}, {"charge": "+1", "unpaired_electrons": 1, "carriers": "on or beside the defect", "formation_energy_in_hse06_ev": 2.1, "formation_energy_in_r2scan_ev": 3.12, "correction_included_in_hse06_ev": 0.03, "O_atoms_that_moved_over_1.2_angstrom_and_may_have_moved_the_defect": 1, "atoms_with_most_spin": [{"atom": "Hf35", "spin": 0.32, "from_where_the_vacancy_was_made_angstrom": 2.1, "bonds": "O at 1.99, O at 2.01, O at 2.05, O at 2.10, O at 2.23 Å"}, {"atom": "Hf16", "spin": 0.22, "from_where_the_vacancy_was_made_angstrom": 2.0, "bonds": "O at 1.97, O at 1.98, O at 2.00, O at 2.00 Å"}], "unpaired_electrons_tried_in_either_method": [1], "starts": {"HSE06": 1, "r²SCAN": 20}, "largest_force_ev_per_angstrom": 0.017, "relaxed_positions_of_atoms_that_moved_over_0.15_angstrom": {"O43": [7.51, 1.98, 9.1], "O78": [4.12, 3.47, 8.88], "O98": [5.11, 5.34, 7.08]}}, {"charge": "0", "unpaired_electrons": 0, "carriers": "on or beside the defect", "lowest_of_the_charges_tried_at_fermi_levels": "above 3.90 eV and below 4.95 eV", "formation_energy_in_hse06_ev": 5.92, "formation_energy_in_r2scan_ev": 6.15, "O_atoms_that_moved_over_1.2_angstrom_and_may_have_moved_the_defect": 1, "other_minima": [{"uncorrected_energy_over_this_in_hse06_ev": 0.23, "unpaired_electrons": 0}], "unpaired_electrons_tried_in_either_method": [0, 2], "starts": {"HSE06": 2, "r²SCAN": 32}, "largest_force_ev_per_angstrom": 0.031, "relaxed_positions_of_atoms_that_moved_over_0.15_angstrom": {"Hf4": [8.76, 0.12, 9.7], "Hf12": [6.78, 10.48, 7.07], "Hf16": [5.5, 1.96, 8.69], "Hf20": [6.83, 6.53, 6.63], "Hf31": [3.29, 10.54, 6.86], "Hf34": [4.88, 1.31, 5.01], "Hf35": [8.5, 3.57, 7.97], "O42": [2.96, 8.8, 6.17], "O43": [6.59, 3.61, 8.4], "O46": [9.39, 10.98, 6.33], "O51": [7.31, 12.15, 8.25], "O59": [5.52, 10.3, 1.18], "O61": [5.04, 0.98, 7.05], "O63": [7.14, 8.5, 7.12], "O69": [4.85, 10.2, 5.0], "O77": [9.74, 2.02, 9.02], "O79": [9.46, 4.48, 9.46], "O92": [2.9, 0.78, 5.54], "O98": [5.08, 5.43, 7.05], "O104": [5.03, 9.95, 7.99]}}, {"charge": "−1", "unpaired_electrons": 1, "carriers": "on or beside the defect", "formation_energy_in_hse06_ev": 10.98, "formation_energy_in_r2scan_ev": 10.35, "correction_included_in_hse06_ev": 0.12, "O_atoms_that_moved_over_1.2_angstrom_and_may_have_moved_the_defect": 1, "atoms_with_most_spin": [{"atom": "Hf12", "spin": 0.17, "from_where_the_vacancy_was_made_angstrom": 3.2, "bonds": "O at 2.03, O at 2.07, O at 2.10, O at 2.16, O at 2.41, O at 2.83 Å"}, {"atom": "Hf25", "spin": 0.14, "from_where_the_vacancy_was_made_angstrom": 4.2, "bonds": "O at 2.01, O at 2.03, O at 2.05, O at 2.05, O at 2.23, O at 2.52 Å"}, {"atom": "Hf4", "spin": 0.12, "from_where_the_vacancy_was_made_angstrom": 2.2, "bonds": "O at 2.00, O at 2.11, O at 2.19, O at 2.23, O at 2.24, O at 2.25 Å"}, {"atom": "Hf11", "spin": 0.12, "from_where_the_vacancy_was_made_angstrom": 4.7, "bonds": "O at 2.04, O at 2.14, O at 2.15, O at 2.15, O at 2.18, O at 2.21 Å"}], "unpaired_electrons_tried_in_either_method": [1], "starts": {"HSE06": 1, "r²SCAN": 26}, "largest_force_ev_per_angstrom": 0.039, "relaxed_positions_of_atoms_that_moved_over_0.15_angstrom": {"Hf4": [8.74, 0.13, 9.69], "Hf12": [6.79, 10.48, 7.15], "Hf16": [5.5, 1.98, 8.71], "Hf20": [6.84, 6.53, 6.65], "Hf25": [4.72, 10.05, 9.86], "O40": [5.89, 8.41, 10.24], "O42": [2.91, 8.76, 6.14], "O43": [6.57, 3.64, 8.41], "O51": [7.35, 12.26, 8.23], "O53": [7.76, 0.68, 11.35], "O59": [5.69, 10.27, 1.24], "O61": [5.06, 0.92, 7.11], "O63": [7.23, 8.5, 7.11], "O69": [4.81, 10.19, 4.96], "O77": [9.76, 2.01, 9.02], "O79": [9.46, 4.45, 9.46], "O82": [9.6, 8.21, 8.33], "O92": [2.93, 0.77, 5.58], "O98": [5.08, 5.43, 7.07], "O104": [4.99, 9.8, 7.89]}}, {"charge": "−2", "unpaired_electrons": 0, "carriers": "on or beside the defect", "lowest_of_the_charges_tried_at_fermi_levels": "above 4.95 eV", "formation_energy_in_hse06_ev": 15.82, "formation_energy_in_r2scan_ev": 14.38, "correction_included_in_hse06_ev": 0.34, "O_atoms_that_moved_over_1.2_angstrom_and_may_have_moved_the_defect": 1, "unpaired_electrons_tried_in_either_method": [0], "starts": {"HSE06": 1, "r²SCAN": 24}, "largest_force_ev_per_angstrom": 0.037, "relaxed_positions_of_atoms_that_moved_over_0.15_angstrom": {"Hf3": [10.26, 9.3, 6.96], "Hf4": [8.76, 0.15, 9.71], "Hf9": [0.78, 10.82, 4.41], "Hf12": [6.94, 10.51, 7.21], "Hf20": [6.89, 6.55, 6.63], "Hf25": [4.84, 10.01, 9.74], "O39": [2.87, 10.77, 8.85], "O40": [5.95, 8.39, 10.3], "O41": [3.55, 8.99, 11.02], "O43": [6.55, 3.67, 8.41], "O44": [6.56, 6.67, 8.61], "O46": [9.29, 11.04, 6.26], "O51": [7.43, 12.39, 8.24], "O53": [7.77, 0.72, 11.37], "O55": [-0.04, 7.31, 6.65], "O59": [5.74, 10.29, 1.31], "O61": [5.12, 0.89, 7.17], "O63": [7.48, 8.53, 7.07], "O64": [10.55, 9.17, 4.79], "O67": [0.48, 6.63, 9.84], "O69": [4.73, 10.17, 4.88], "O77": [9.81, 1.99, 9.01], "O79": [9.47, 4.4, 9.44], "O82": [9.77, 8.21, 8.62], "O86": [7.07, 11.03, 5.13], "O88": [9.27, 2.42, 6.5], "O91": [2.09, 1.81, 3.41], "O97": [0.98, 10.58, 6.53], "O98": [5.09, 5.44, 7.07], "O104": [5.0, 9.69, 7.76]}}]}